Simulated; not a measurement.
{"formula": "Ca6AgIn5", "space_group": "P2/m", "property": "plasma frequency and Fermi velocity", "method": {"name": "r²SCAN", "program": "The DFT code and BoltzTraP2 26.3.1", "known_error": "In our tests on 28 metals, its plasma frequencies missed the measured ones by 13% in the median and were mostly too high, most of all in the magnets Fe and FeSn, at 1.7 and 2.6 times the measured."}, "notes": ["The sums over the Fermi surface are at 300 K, without spin–orbit coupling. The plasma frequency is Drude's, unscreened. All electrons are taken to have one mean free path λ, which isn't calculated. Correlations that make electrons heavier are left out."], "caution": "Some of these results are doubtful; see the notes after them.", "values": {"plasma_frequency_eV": 5.01, "rms_fermi_velocity_1e5_m_per_s": 7.11, "resistivity_times_mean_free_path_1e-16_ohm_m2": 15.1, "lowest_plasma_frequency_eV": 4.43, "highest_plasma_frequency_eV": 5.31, "resistivity_times_mean_free_path_along_best_axis_1e-16_ohm_m2": 13.6, "resistivity_times_mean_free_path_along_worst_axis_1e-16_ohm_m2": 19.1}, "structure": {"cell": {"a": 5.371, "b": 7.694, "c": 8.495, "beta": 108.28}, "sites": [["Ca", "2i", 0, 0.2438, 0], ["Ca", "4o", 0.3379, 0.248, 0.6737], ["Ag", "1d", 0.5, 0, 0], ["In", "1e", 0.5, 0.5, 0], ["In", "2m", 0.1681, 0, 0.3399], ["In", "2n", 0.1672, 0.5, 0.3367]], "relaxed_in": "r²SCAN", "starting_structure": "a calculated one from the Alexandria database"}, "ground_state": {"method": "r²SCAN", "program": "dft", "energy_above_hull_meV_per_atom": 12, "magnetic_order": "none"}, "notes_on_the_results": {"notes": ["The plasma frequency is 5.31 eV at 15° from [101], 5.24 at 11° from [10−1] and 4.43 along b, with a root mean square of 5.01. On their own k-mesh, these sums have 0.53 states per eV and atom at the Fermi level.", "The resistivity times λ is 13.6 × 10⁻¹⁶ Ω m² at 22° from the normal to the bc plane, 13.8 at 5° from [10−1] and 19.1 along b, with a harmonic mean of 15.1.", "These figures aren't quite converged: between the two densest k-meshes that were used, the lowest, the middle and the highest plasma frequency differ by 0.28, 0.05 and 0.04 eV, and their root mean square by 2%.", "A check of the slopes at some points suggests that the interpolation makes the plasma frequency about 3% too low.", "The remaining notes are on the crystal's structure and ground state.", "The crystal's structure is within 0.1 Å of space group Cmmm."]}, "run_times": {"this_property": ["r²SCAN single point with band energies, 17 runs (12 atoms, 144 k-points): from 17 s (bands at 70 k-points) to 85 s (bands at 1,737 k-points) on 16 vCPUs, summing to 14 min.", "BoltzTraP2, band interpolation and Boltzmann transport, 4 runs (12 atoms, 8 bands): from 5 s (70 irreducible k-points) to 14 s (1,262 irreducible k-points) on 4 vCPUs (AMD EPYC), summing to 32 s.", "BoltzTraP2, band interpolation and Boltzmann transport, 2 runs (12 atoms, 8 bands): 38 s (3,474 irreducible k-points) and 5.3 min (9,788 irreducible k-points) on 32 vCPUs (AMD EPYC).", "Together these used 7.1 vCPU-hours."]}}